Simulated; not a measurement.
{"formula": "CaY2Te3", "space_group": "Immm", "property": "relaxed structure and formation energy", "method": {"name": "r²SCAN+rVV10", "program": "dft"}, "notes": ["A learned potential took the relaxation's first steps, and DFT finished it. No distortion of lower symmetry was looked for, except any that an order of spins or orbitals brings, so the crystal may be unstable against one.", "The values with spin–orbit coupling rest on a further run, with no atom moved. All the others leave it out.", "The hull is built from a list of measured and predicted phases of these elements, in the same method. Most of those were relaxed by a learned potential and then loosely by DFT, which in a few left the potential's cell as it was.", "In our tests the cohesive energies of 22 transition metals missed by 0.4 eV per atom on average, and a compound carries its elements' errors in proportion.", "The states at the Fermi level are averaged over about 0.1 eV.", "A label such as Te1 counts that element's sites, in the structure's order.", "The formation energy is relative to fcc Ca, hcp Y (ferromagnetic in r²SCAN+rVV10, unlike the real metal; the moments lower that metal by about 40 meV per Y atom) and trigonal Te."], "structure": {"cell": {"a": 4.362, "b": 6.187, "c": 13.16}, "sites": [["Ca", "2a", 0, 0, 0], ["Y", "4i", 0, 0, 0.3357], ["Te", "2d", 0.5, 0, 0.5], ["Te", "4j", 0.5, 0, 0.1682]], "relaxed_in": "r²SCAN+rVV10", "before_relaxation": {"source": "a calculated one from the Alexandria database", "space_group": "Immm", "cell": {"a": 4.376, "b": 6.218, "c": 13.308}, "sites": [["Ca", "2a", 0, 0, 0], ["Y", "4i", 0, 0, 0.3348], ["Te", "2d", 0.5, 0, 0.5], ["Te", "4j", 0.5, 0, 0.1682]]}}, "values": {"formation_energy_eV_per_atom": -1.659, "energy_above_hull_meV_per_atom": 35, "cohesive_energy_eV_per_atom": 4.73, "band_gap_eV": 0.0, "states_at_fermi_level_per_eV_per_atom": 0.43, "unenhanced_sommerfeld_coefficient_mJ_per_K2_per_mol_of_atoms": 1.02, "density_g_per_cm3": 5.62, "volume_Å3_per_atom": 29.6, "magnetic_order": "none", "formation_energy_with_spin_orbit_eV_per_atom": -1.65, "band_gap_with_spin_orbit_eV": 0.0, "states_at_fermi_level_with_spin_orbit_per_eV_per_atom": 0.44, "dimensions_of_bonding": 3, "is_polar": false, "nearest_neighbours_Å": {"Y–Te": 3.07, "Ca–Te": 3.09}, "neighbours": {"Ca": "6 Te (2 at 3.09 and 4 at 3.11 Å) [CaTe₆ octahedron]", "Y": "6 Te (2 at 3.07, 2 at 3.09 and 2 at 3.10 Å) [YTe₆ octahedron]", "Te1": "4 Y at 3.07 Å and 2 Ca at 3.09 Å", "Te2": "4 Y (2 at 3.09 and 2 at 3.10 Å) and 2 Ca at 3.11 Å"}, "lowest_mixture_of_other_formulas": [{"formula": "YTe", "space_group": "P6_3/mmc", "share_of_atoms": 0.667, "formation_energy_eV_per_atom": -1.578, "structure_is_by_analogy": true}, {"formula": "CaTe", "space_group": "Fm-3m", "share_of_atoms": 0.333, "formation_energy_eV_per_atom": -1.927, "structure_is_from": "the Materials Project"}], "energy_above_that_mixture_meV_per_atom": 35}, "notes_on_the_results": {"notes": ["Through its 6 Te, Ca shares edges with 2 Ca and 10 Y, and corners with 2 Ca (Ca–Te–Ca 180°) and 4 Y. Through its 6 Te, Y shares edges with 5 Ca and 7 Y, and corners with 2 Ca and 4 Y (Y–Te–Y 178 to 180°).", "Another structure of this formula, one from OQMD in space group P-3m1, lies 16 meV per atom below the crystal. That structure has a formation energy of −1.675 eV per atom and 29.8 Å³ per atom, and is listed with 6 atoms in its primitive cell. On its own mesh of k-points, that structure's gap is zero in r²SCAN+rVV10.", "The YTe in the mixture lies 35 meV per atom below a measured form, which is in space group Fm-3m (COD 9008769).", "No lower state came from starting with parallel or opposed spins."], "on_the_method": {"known_error": "On compounds with a large volume per atom in our tests, it missed measured formation enthalpies by 0.06 eV per atom and volumes by 1.7% on average. Its competing phases and elements may have used any of our builds. Put on one zero, their energies agreed within 0.13 meV per atom in nine of ten, but about one magnetic run in fifty ended in another state."}}, "run_times": {"relaxation_and_ground_state": ["The learned potential PET-MAD, first guess at the structure, which DFT may not use (6 atoms): 18 s on 4 vCPUs (AMD EPYC).", "r²SCAN+rVV10 single point, 9 runs (6 atoms): from 9 s (48 k-points, spin-polarised) to 22 s (200 k-points, spin-polarised, light settings) on 4 vCPUs (AMD EPYC), summing to 2.1 min.", "r²SCAN+rVV10 single point, 4 runs (12 atoms, spin-polarised, light settings): from 8 s (100 k-points) to 11 s (120 k-points) on 16 vCPUs (AMD EPYC), summing to 38 s.", "r²SCAN+rVV10 relaxation, 2 runs (6 atoms, 5 steps): 7 s (192 k-points) and 10 s (480 k-points) on 16 vCPUs (AMD EPYC).", "r²SCAN+rVV10 single point with band energies (6 atoms, 243 k-points, bands at 220 k-points): 7 s on 16 vCPUs (AMD EPYC).", "r²SCAN+rVV10 single point with density of states (6 atoms, 135 k-points, 1,080-point k-mesh for the density of states): 10 s on 16 vCPUs (AMD EPYC).", "r²SCAN+rVV10+SOC single point with density of states (6 atoms, 135 k-points, 1,080-point k-mesh for the density of states): 24 s on 16 vCPUs (AMD EPYC).", "Together these used 35 vCPU-minutes."]}}